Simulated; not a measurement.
{"formula": "RbAgBeBr4", "space_group": "P2_1/m", "property": "spin–orbit splittings at the band edges", "method": {"name": "r²SCAN with spin–orbit coupling", "program": "dft", "known_error": "In our tests on 11 semiconductors with no atom heavier than tellurium, r²SCAN's split-off energies were typically 5% under the measured ones (in Carrier and Wei, arXiv:cond-mat/0403409), while its gaps are usually too narrow, and its spin splittings have had only one test against measurement (Sakano et al., arXiv:1205.3005)."}, "notes": ["The bands, and so the gap, were made self-consistent with spin–orbit coupling, with no atom moved.", "The crystal has an inversion, which with time reversal keeps every level twofold, so no band's spins are split.", "Coordinates of k are in the reciprocal axes of the conventional cell.", "The remaining notes are on the crystal's structure and ground state.", "r²SCAN+rVV10 puts Cu's and Ag's filled d levels too high, so such a compound's gap is typically 1 to 2 eV too narrow, and can close."], "structure": {"cell": {"a": 6.264, "b": 7.236, "c": 9.143, "beta": 109.01}, "sites": [["Rb", "2e", 0.2231, 0.25, 0.4186], ["Ag", "2e", 0.3117, 0.25, 0.9709], ["Be", "2e", 0.6828, 0.25, 0.8061], ["Br", "2e", 0.8356, 0.25, 0.624], ["Br", "2e", 0.9285, 0.25, 0.0365], ["Br", "4f", 0.4575, 0.0077, 0.7776]], "relaxed_in": "r²SCAN+rVV10", "starting_structure": "a calculated one from the Alexandria database"}, "values": {"r²SCAN_gap_without_the_coupling_eV": 3.64, "r²SCAN_gap_with_the_coupling_eV": 3.62, "valence_top_at": "zone-boundary point k = (0.5, 0, −0.5)", "conduction_bottom_at": "Γ", "valence_spin_splitting_meV": 0, "valence_spin_splitting_coefficient_α_eV_Å": 0, "conduction_spin_splitting_meV": 0, "conduction_spin_splitting_coefficient_α_eV_Å": 0}, "ground_state": {"method": "r²SCAN+rVV10", "program": "dft", "energy_above_hull_meV_per_atom": 20, "magnetic_order": "none"}, "notes_on_the_results": {"notes": ["Without the coupling, neither edge is a threefold level that lies clear of the other bands, so no split-off energy is given."]}, "run_times": {"this_property": ["r²SCAN single point, 2 runs (14 atoms): 15 s (24 k-points) and 39 s (96 k-points) on 4 vCPUs (Intel Xeon).", "r²SCAN single point with band energies, 2 runs (14 atoms, 24 k-points): 10 s (bands at 85 k-points) and 10 s (bands at 36 k-points) on 16 vCPUs.", "r²SCAN+SOC single point with band energies (14 atoms, 24 k-points, with a search for the band edges over many further k-points): 25 s on 16 vCPUs (Intel Xeon).", "Together these used 16 vCPU-minutes."]}}